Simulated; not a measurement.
{"formula": "YHfRu2", "space_group": "P4/mmm", "property": "orbital make-up of the electronic states", "method": {"name": "r²SCAN, with Löwdin's projections of the states", "program": "our DFT code", "known_error": "In our tests on 61 crystals, our DFT code and VASP agreed within 0.05 eV on a centre and 1 point on a share nine times in ten, but another choice of orbitals often changes a share by 10 to 60% of itself, and typically moves a centre by 0.1 eV, or by 0.3 for an early metal's d and 0.7 for a metal's p."}, "notes": ["Our DFT code projects the states on free atoms' orbitals, made orthogonal by Löwdin's method, and our own script averages over energy, so counts and shares are approximate.", "A shell's centre is the mean energy of the middle 80% of its filled states, over all its element's atoms, and its marks are the means around their 10% and 90% points. Its count includes its share of the bonds, so a formally empty shell has one too.", "Energies are from the Fermi level, and states are counted down to −12 eV, or −17 for Y 4d and Hf 5d. A shell may have gaps between its marks, so its centre is a mean and needn't be a level. Weight in a distant band can pull a mark far out, and the centre too.", "Densities of states are of both spins, and are converged to about 5%, except beside narrow peaks and in dips. Those at the Fermi level are averaged over about 0.1 eV, so beside a steep edge they take in its tail.", "The rest of the states lies in shells that aren't named, such as most elements' outer s, or in no orbital, as between the atoms. Most metals' empty p shells aren't projected on, so their neighbours' counts and shares take in part of that weight.", "The d shell of Y is wide enough to take in part of the neighbours' states, so its weight in the filled states and at the Fermi level can be too high.", "These states are calculated without spin–orbit coupling, which would split Hf 5d."], "caution": "The crystal's structure or ground state is in some doubt; see the notes after the results.", "structure": {"cell": {"a": 4.68, "c": 3.29}, "sites": [["Y", "1a", 0, 0, 0], ["Hf", "1c", 0.5, 0.5, 0], ["Ru", "2e", 0, 0.5, 0.5]], "relaxed_in": "r²SCAN", "starting_structure": "a calculated one from the Alexandria database"}, "values": {"filled_shells": {"Y 4d": {"electrons_per_atom": 2.2, "centre_eV": -2.17, "lower_mark_eV": -3.7, "upper_mark_eV": -0.6}, "Hf 5d": {"electrons_per_atom": 2.8, "centre_eV": -2.16, "lower_mark_eV": -3.6, "upper_mark_eV": -0.6}, "Ru 4d": {"electrons_per_atom": 7.4, "centre_eV": -1.86, "lower_mark_eV": -3.3, "upper_mark_eV": -0.7}}, "states_at_the_fermi_level_per_eV_per_atom": 0.37, "mean_states_per_eV_per_atom_in_ranges_from_the_fermi_level": {"−1.5 to 0 eV": 1.33, "−0.3 to 0 eV": 0.49, "0 to 0.3 eV": 0.32, "0 to 1.5 eV": 0.31}, "shares_at_the_fermi_level_percent": {"Ru 4d": 39, "Hf 5d": 20, "Y 4d": 15, "the rest": 26}, "states_at_the_fermi_level_per_eV_per_atom_of_its_element": {"Y 4d": 0.23, "Hf 5d": 0.3, "Ru 4d": 0.29}}, "ground_state": {"method": "r²SCAN", "program": "our DFT code", "energy_above_hull_meV_per_atom": 60, "magnetic_order": "none"}, "notes_on_the_results": {"notes": ["Within 1.5 eV of the Fermi level the density of states, per eV and atom and averaged over about 0.1 eV, is highest (2.26) at −1.05 eV. Within 1.5 eV of the Fermi level it is lowest (0.17) at +0.85 eV.", "The remaining notes are on the crystal's structure and ground state.", "Another structure of this formula, one from Alexandria in space group P4/mmm too but with its atoms arranged differently, lies 54 meV per atom below the crystal."]}, "run_times": {"this_property": ["Our DFT code, r²SCAN single point with density of states (4 atoms, 704 k-points, 3,920-point k-mesh for the density of states): 46 s on 4 vCPUs (Intel Xeon)."]}}